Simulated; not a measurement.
{"formula": "Ni2O(PO4)", "space_group": "I4_1/amd", "property": "magnetic ground state among collinear orders", "method": {"name": "r²SCAN+U (U = 2.4 eV on Ni)", "program": "dft", "known_error": "On oxides and halides with a U in our tests, it told rightly whether a magnet has a net moment or is an antiferromagnet in 158 of 184, missed measured ordered moments by 0.3 μB on average, and gave an order to 10 of 11 that really have none. Its competing phases and elements may have used any of our builds. Put on one zero, their energies agreed within 0.13 meV per atom in nine of ten, but about one magnetic run in fifty ended in another state."}, "notes": ["The moments are spins alone, and a site's is that within a sphere whose radius is about 0.4 of its atom's shortest bond.", "A label such as O1 counts that element's sites, in the structure's order.", "The polarisation is averaged over about 0.1 eV."], "caution": "Some of these results are doubtful; see the notes after them.", "values": {"magnetic_order": "ferromagnetic", "kind_of_order_is_decided_in_this_method": true, "net_moment_μB_per_formula_unit": 3.0, "magnetisation_T": 0.42, "site_moments_μB": {"Ni": 1.47, "O1": -0.2, "O2": 0.03}, "spin_polarisation_at_fermi_level_percent": 100, "whole_band_gap_of_the_insulating_spin_eV": 3.56, "list_of_orders": [{"order": "parallel spins", "energy_meV_per_magnetic_atom": 0}, {"order": "spins opposed in half of the Ni–Ni pairs at 2.65 Å, 1/4 at 3.51 Å and half at 6.50 Å", "energy_meV_per_magnetic_atom": 11.3}, {"order": "spins opposed in all of the Ni–Ni pairs at 2.65 Å, half at 3.51 Å and all at 6.50 Å", "energy_meV_per_magnetic_atom": 17.7}, {"order": "spins opposed in all of the Ni–Ni pairs at 2.65 Å, half at 3.51 Å and none at 6.50 Å", "energy_meV_per_magnetic_atom": 24}]}, "structure": {"origin_choice": 2, "cell": {"a": 5.306, "c": 11.863}, "sites": [["Ni", "8c", 0, 0, 0], ["P", "4b", 0, 0.25, 0.375], ["O", "4a", 0, 0.75, 0.125], ["O", "16h", 0, 0.006, 0.3058]], "relaxed_in": "r²SCAN+U (U = 2.4 eV on Ni)", "starting_structure": "a calculated one from the Materials Project"}, "ground_state": {"method": "r²SCAN+U", "program": "dft", "energy_above_hull_meV_per_atom": 33}, "notes_on_the_results": {"notes": ["By their coarse meshes of k-points, the list's energies can be several meV off.", "In r²SCAN the crystal comes out antiferromagnetic instead.", "This is the lowest state found from eight collinear starts. The list's distances and energies, per Ni, are from rougher runs with fewer k-points, on the structure relaxed from parallel spins. With the two compared states relaxed and with the full k-points, the best other state lies 10.1 meV per Ni higher. The list leaves out further states, from +40 up.", "The electrons with a U may settle in several states, and this is the lowest that a search found in this cell.", "It is a half-metal, with its gap in the minority spin.", "The crystal comes out as a metal with its U, which suits insulators: a U favours moments, and an order of charges or orbitals that would open a gap can be missed."]}}